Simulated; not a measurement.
{"formula": "Bi2GaSe4Cl", "space_group": "C2/m", "property": "Bader charges", "method": {"name": "r²SCAN+rVV10, with Bader's analysis of the density", "program": "our DFT code", "known_error": "In our tests on over 100 crystals, our DFT code's and VASP's mean charges of an element differed by 0.01 e in the median, and by about 0.3 e at most, in perchlorates, where our DFT code's match a calculation with all the electrons."}, "notes": ["Sites are numbered by element in the order of the structure's list, and are given only where an element's atoms differ by 0.05 e or more.", "A Bader charge is not an oxidation state: in a salt it's usually smaller, and in an alloy it also counts how the atoms share the space.", "Our own script averages the atoms' charges, and gives any maximum of the density on a bond between two like atoms of a non-metal or metalloid to those atoms.", "The values leave out spin–orbit coupling.", "The remaining notes are on the crystal's structure and ground state.", "Without spin–orbit coupling, the gap in r²SCAN+rVV10 of a compound of Pb, Bi or Po can be far wider than the real one, as it is in PbTe and Bi₂Te₃.", "With spin–orbit coupling a gap in r²SCAN+rVV10 is usually too narrow, so it needn't be nearer the real one than the gap without."], "values": {"mean_charges_e": {"Bi": 1.23, "Ga": 1.13, "Se": -0.72, "Cl": -0.72}, "charges_of_unlike_sites_e": {"Se1": -0.65, "Se2": -0.78}, "mean_basin_volumes_Å3": {"Bi": 23.2, "Ga": 12.4, "Se": 28.5, "Cl": 28.4}}, "structure": {"cell": {"a": 12.611, "b": 3.962, "c": 9.126, "beta": 118.12}, "sites": [["Bi", "4i", 0.1993, 0, 0.7368], ["Ga", "2a", 0, 0, 0], ["Se", "4i", 0.1588, 0, 0.3019], ["Se", "4i", 0.3851, 0, 0.0618], ["Cl", "2d", 0, 0.5, 0.5]], "relaxed_in": "r²SCAN+rVV10", "starting_structure": "a calculated one from the Open Quantum Materials Database"}, "ground_state": {"method": "r²SCAN+rVV10", "program": "our DFT code", "energy_above_hull_meV_per_atom": 49, "magnetic_order": "none"}, "run_times": {"this_property": ["Our DFT code, r²SCAN+rVV10 single point with Bader charges (8 atoms, 200 k-points): 28 s on 4 vCPUs (Intel Xeon)."]}}